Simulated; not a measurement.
{"series": "Al (in place of Ru) paired with another guest in Ru", "what_changes": "the other guest", "about": "These values are gathered from the members' own records, and the series may have further members that aren't given here. A pair of members is compared in the methods that have both. The methods disagree on it if two put it in opposite orders, each by more than any stated margin, and it's otherwise too close to tell if one is within that margin. Signs are counted likewise. A percentage is null where the mean size is within the margin. Agreement between methods doesn't show that they're right.", "quantities": [{"quantity": "the greatest binding energy among the forms calculated, positive where the two attract, in eV", "methods_and_checks": ["Plane-wave PAW DFT in VASP 6.6.1, at 0 K and with no zero-point energy, in one periodic supercell of the ideal crystal. The learned potential PET-MAD proposed starts, and r²SCAN relaxed them. PBEsol and RPBE are single points on those structures, scaled to each one's own volume, and might themselves prefer others. All three share r²SCAN's corrections for a denser k-mesh and for elastic images. Against five measured pairs of substitutional metals in Cu and Ag, r²SCAN's mean error is 0.03 eV (29%), and it missed our mark on their differences, so close members may be out of order. It binds six measured pairs with interstitial guests in Nb and Ta 8 to 80% too weakly, which met our mark for two interstitials, and missed it for an interstitial with a substitutional guest. Compounds haven't been checked. In three tests in Al and Cu, a larger cell moved r²SCAN's values by 0.001 to 0.08 eV (2 to 60%)."], "members": [{"member": "Al (in place of Ru)", "note": "r²SCAN's are 5.05 Å apart. Its own record lists doubts.", "r²SCAN": 0.098, "PBEsol": 0.099, "RPBE": 0.085}, {"member": "B (between the sites)", "note": "r²SCAN's are 3.31 Å apart. Its own record lists doubts.", "r²SCAN": 0.137, "PBEsol": 0.131, "RPBE": 0.12}, {"member": "C (between the sites)", "note": "r²SCAN's are 3.33 Å apart. Its own record lists doubts.", "r²SCAN": 0.176, "PBEsol": 0.17, "RPBE": 0.156}, {"member": "Cl (off-centre in a vacancy of Ru)", "note": "r²SCAN's are 3.08 Å apart. Its own record lists doubts.", "r²SCAN": 0.226, "PBEsol": 0.273, "RPBE": 0.226}, {"member": "F (off-centre in a vacancy of Ru)", "note": "r²SCAN's are 1.86 Å apart. Its own record lists doubts.", "r²SCAN": 0.761, "PBEsol": 0.755, "RPBE": 0.73}, {"member": "H (between the sites)", "note": "r²SCAN's are 3.28 Å apart.", "r²SCAN": 0.063, "PBEsol": 0.06, "RPBE": 0.057}, {"member": "N (between the sites)", "note": "r²SCAN's are 1.99 Å apart. Its own record lists doubts.", "r²SCAN": 0.41, "PBEsol": 0.397, "RPBE": 0.35}, {"member": "O (between the sites)", "note": "r²SCAN's are 1.72 Å apart. Its own record lists doubts.", "r²SCAN": 1.227, "PBEsol": 1.206, "RPBE": 1.135}, {"member": "P (in place of Ru)", "note": "r²SCAN's are 2.90 Å apart. Its own record lists doubts.", "r²SCAN": 0.136, "PBEsol": 0.143, "RPBE": 0.134}, {"member": "S (in place of Ru)", "note": "r²SCAN's are 3.02 Å apart. Its own record lists doubts.", "r²SCAN": 0.297, "PBEsol": 0.334, "RPBE": 0.297}, {"member": "Ti (in place of Ru)", "note": "r²SCAN's are 5.05 Å apart. Its own record lists doubts.", "r²SCAN": 0.043, "PBEsol": 0.047, "RPBE": 0.039}], "agreement": {"margin": 0.02, "all methods": {"on_each_member's_sign": {"agree": 11, "disagree": 0}, "on_each_pair's_order": {"agree": 53, "disagree": 0, "too_close_to_tell": 2}}, "PBEsol against r²SCAN": {"on_each_member's_sign": {"agree": 11, "disagree": 0}, "on_each_pair's_order": {"agree": 53, "disagree": 0, "too_close_to_tell": 2}, "mean_difference": 0.00373, "mean_absolute_difference_as_percent_of_the_mean_size": 4.2, "mean_absolute_difference_in_changes_between_members_as_percent_of_their_mean_size": 6.0}, "RPBE against r²SCAN": {"on_each_member's_sign": {"agree": 11, "disagree": 0}, "on_each_pair's_order": {"agree": 53, "disagree": 0, "too_close_to_tell": 2}, "mean_difference": -0.0223, "mean_absolute_difference_as_percent_of_the_mean_size": 6.9, "mean_absolute_difference_in_changes_between_members_as_percent_of_their_mean_size": 8.3}}}, {"quantity": "the binding energy of the closest form calculated (r²SCAN's lowest of any within 0.15 Å of the least distance), positive where the two attract, in eV", "methods_and_checks": ["Plane-wave PAW DFT in VASP 6.6.1, at 0 K and with no zero-point energy, in one periodic supercell of the ideal crystal. The learned potential PET-MAD proposed starts, and r²SCAN relaxed them. PBEsol and RPBE are single points on those structures, scaled to each one's own volume, and might themselves prefer others. All three share r²SCAN's corrections for a denser k-mesh and for elastic images. Against five measured pairs of substitutional metals in Cu and Ag, r²SCAN's mean error is 0.03 eV (29%), and it missed our mark on their differences, so close members may be out of order. It binds six measured pairs with interstitial guests in Nb and Ta 8 to 80% too weakly, which met our mark for two interstitials, and missed it for an interstitial with a substitutional guest. Compounds haven't been checked. In three tests in Al and Cu, a larger cell moved r²SCAN's values by 0.001 to 0.08 eV (2 to 60%)."], "members": [{"member": "Al (in place of Ru)", "note": "r²SCAN's are 2.74 Å apart. Its own record lists doubts.", "r²SCAN": 0.079, "PBEsol": 0.09, "RPBE": 0.056}, {"member": "B (between the sites)", "note": "r²SCAN's are 2.10 Å apart. Its own record lists doubts.", "r²SCAN": -0.046, "PBEsol": -0.047, "RPBE": -0.073}, {"member": "C (between the sites)", "note": "r²SCAN's are 2.07 Å apart. Its own record lists doubts.", "r²SCAN": 0.099, "PBEsol": 0.083, "RPBE": 0.053}, {"member": "Cl (off-centre in a vacancy of Ru)", "note": "r²SCAN's are 2.88 Å apart. Its own record lists doubts.", "r²SCAN": 0.128, "PBEsol": 0.165, "RPBE": 0.141}, {"member": "F (off-centre in a vacancy of Ru)", "note": "r²SCAN's are 1.86 Å apart. Its own record lists doubts.", "r²SCAN": 0.761, "PBEsol": 0.755, "RPBE": 0.73}, {"member": "H (between the sites)", "note": "r²SCAN's are 2.02 Å apart.", "r²SCAN": -0.053, "PBEsol": -0.051, "RPBE": -0.057}, {"member": "N (between the sites)", "note": "r²SCAN's are 1.99 Å apart. Its own record lists doubts.", "r²SCAN": 0.41, "PBEsol": 0.397, "RPBE": 0.35}, {"member": "O (between the sites)", "note": "r²SCAN's are 1.72 Å apart. Its own record lists doubts.", "r²SCAN": 1.227, "PBEsol": 1.206, "RPBE": 1.135}, {"member": "P (in place of Ru)", "note": "r²SCAN's are 2.90 Å apart. Its own record lists doubts.", "r²SCAN": 0.136, "PBEsol": 0.143, "RPBE": 0.134}, {"member": "S (in place of Ru)", "note": "r²SCAN's are 3.02 Å apart. Its own record lists doubts.", "r²SCAN": 0.297, "PBEsol": 0.334, "RPBE": 0.297}, {"member": "Ti (in place of Ru)", "note": "r²SCAN's are 2.77 Å apart. Its own record lists doubts.", "r²SCAN": -0.025, "PBEsol": -0.019, "RPBE": -0.033}], "agreement": {"margin": 0.02, "all methods": {"on_each_member's_sign": {"agree": 10, "disagree": 0, "too_close_to_tell": 1}, "on_each_pair's_order": {"agree": 52, "disagree": 0, "too_close_to_tell": 3}}, "PBEsol against r²SCAN": {"on_each_member's_sign": {"agree": 10, "disagree": 0, "too_close_to_tell": 1}, "on_each_pair's_order": {"agree": 52, "disagree": 0, "too_close_to_tell": 3}, "mean_difference": 0.00391, "mean_absolute_difference_as_percent_of_the_mean_size": 4.8, "mean_absolute_difference_in_changes_between_members_as_percent_of_their_mean_size": 5.3}, "RPBE against r²SCAN": {"on_each_member's_sign": {"agree": 11, "disagree": 0}, "on_each_pair's_order": {"agree": 52, "disagree": 0, "too_close_to_tell": 3}, "mean_difference": -0.0255, "mean_absolute_difference_as_percent_of_the_mean_size": 9.4, "mean_absolute_difference_in_changes_between_members_as_percent_of_their_mean_size": 8.5}}}]}